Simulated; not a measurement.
{"formula": "Hf2FePd", "space_group": "P4/mmm", "property": "orbital make-up of the electronic states", "method": {"name": "r²SCAN, with Löwdin's projections of the states", "program": "our DFT code", "known_error": "In our tests on 61 crystals, our DFT code and VASP agreed within 0.05 eV on a centre and 1 point on a share nine times in ten, but another choice of orbitals often changes a share by 10 to 60% of itself, and typically moves a centre by 0.1 eV, or by 0.3 for an early metal's d and 0.7 for a metal's p."}, "notes": ["Our DFT code projects the states on free atoms' orbitals, made orthogonal by Löwdin's method, and our own script averages over energy, so counts and shares are approximate.", "A shell's centre is the mean energy of the middle 80% of its filled states, over all its element's atoms, and its marks are the means around their 10% and 90% points. Its count includes its share of the bonds, so a formally empty shell has one too.", "Energies are from the Fermi level, and states are counted down to −12 eV, or −17 for Hf 5d. A shell may have gaps between its marks, so its centre is a mean and needn't be a level. Weight in a distant band can pull a mark far out, and the centre too.", "Densities of states are of both spins, and are converged to about 5%, except beside narrow peaks and in dips. Those at the Fermi level are averaged over about 0.1 eV, so beside a steep edge they take in its tail.", "The rest of the states lies in shells that aren't named, such as most elements' outer s, or in no orbital, as between the atoms. Most metals' empty p shells aren't projected on, so their neighbours' counts and shares take in part of that weight.", "These states are calculated without spin–orbit coupling, which would split Hf 5d.", "The remaining notes are on the crystal's structure and ground state.", "r²SCAN puts the magnetic metals Cr, Fe and Co too low in energy beside many of their compounds, so one that has been made can seem unstable, most of all where that element is among its competing phases.", "r²SCAN can give a metal moments that are too large, or that the real one lacks, and can choose the wrong order."], "values": {"filled_shells": {"Hf 5d": {"electrons_per_atom": 3.0, "centre_eV": -2.53, "lower_mark_eV": -4.8, "upper_mark_eV": -0.5}, "Fe 3d": {"electrons_per_atom": 6.9, "centre_eV": -1.87, "lower_mark_eV": -3.3, "upper_mark_eV": -0.6}, "Pd 4d": {"electrons_per_atom": 9.2, "centre_eV": -4.03, "lower_mark_eV": -5.0, "upper_mark_eV": -2.4}}, "states_at_the_fermi_level_per_eV_per_atom": 0.55, "mean_states_per_eV_per_atom_in_ranges_from_the_fermi_level": {"−1.5 to 0 eV": 0.83, "−0.3 to 0 eV": 0.59, "0 to 0.3 eV": 0.62, "0 to 1.5 eV": 0.77}, "shares_at_the_fermi_level_percent": {"Hf 5d": 51, "Fe 3d": 19, "Pd 4d": 8, "the rest": 22}, "states_at_the_fermi_level_per_eV_per_atom_of_its_element": {"Hf 5d": 0.56, "Fe 3d": 0.42, "Pd 4d": 0.18}}, "structure": {"cell": {"a": 3.209, "c": 6.596}, "sites": [["Hf", "2g", 0, 0, 0.2332], ["Fe", "1c", 0.5, 0.5, 0], ["Pd", "1d", 0.5, 0.5, 0.5]], "relaxed_in": "r²SCAN", "starting_structure": "a calculated one from the Alexandria database"}, "ground_state": {"method": "r²SCAN", "program": "our DFT code", "energy_above_hull_meV_per_atom": 44, "magnetic_order": "antiferromagnetic"}, "notes_on_the_results": {"notes": ["Within 1.5 eV of the Fermi level the density of states, per eV and atom and averaged over about 0.1 eV, is highest (1.13) at +1.00 eV. It stays above half of that from +0.03 to +1.28 eV. Within 1.5 eV of the Fermi level it is lowest (0.53) at −0.10 eV."]}, "run_times": {"this_property": ["Our DFT code, r²SCAN single point with density of states (8 atoms, 363 k-points, 2,000-point k-mesh for the density of states, spin-polarised): 25 s on 16 vCPUs (AMD EPYC)."]}}